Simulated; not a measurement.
{"formula": "CsSc(SeO3)2", "space_group": "Pnma", "property": "an insulator's quasiparticle gap, as photoemission measures it", "method": {"name": "G₀W₀, starting from the crystal as relaxed in r²SCAN", "program": "dft", "settings": {"start": "PBE"}, "as_run": ["G₀W₀ from PBE, by the DFT code, on the structure that r²SCAN relaxed in the DFT code, with the screening's full dependence on frequency and without spin–orbit coupling or phonons."], "by_quantity": ["band gap, least direct gap: G₀W₀ from PBE"], "in_general": "One step of many-body perturbation theory corrects a starting functional's band edges for screened exchange and correlation. Excitons, phonons and spin–orbit coupling, which usually lower absorption edges, are left out. Started from r²SCAN it averaged 0.1 eV above 24 simple solids' measured gaps, and started from HSE06 0.3, scattering by 0.2. From r²SCAN, shallow filled d levels left gaps too narrow, by 1.4 eV in CuCl and 0.5 in ZnO, probably partly because our basis is incomplete. The DFT code calculates the quasiparticle levels. Our own scripts extrapolate them in plane waves and k-points, interpolate the corrections onto the crystal's denser bands, and for heavy atoms may estimate spin–orbit coupling from its effect in r²SCAN.", "caveats": ["One step of GW depends on its start. From PBE it usually leaves gaps too narrow, most with shallow filled d levels, or where it more than doubles PBE's gap."]}, "notes": ["G₀W₀ from PBE, by the DFT code, on the structure that r²SCAN relaxed in the DFT code, with the screening's full dependence on frequency and without spin–orbit coupling or phonons."], "caution": "Some of these results are doubtful; see the notes after them.", "structure": {"cell": {"a": 17.629, "b": 5.629, "c": 7.015}, "sites": [["Cs", "4c", 0.1064, 0.25, 0.1299], ["Sc", "4c", 0.3705, 0.25, 0.1465], ["Se", "4c", 0.0314, 0.25, 0.6091], ["Se", "4c", 0.2505, 0.25, 0.5844], ["O", "4c", 0.315, 0.25, 0.405], ["O", "4c", 0.4348, 0.25, 0.8848], ["O", "8d", 0.0524, 0.0139, 0.7518], ["O", "8d", 0.1953, 0.0164, 0.5209]], "relaxed_in": "r²SCAN", "starting_structure": "a measured one from the Crystallography Open Database"}, "values": {"band_gap_by_G₀W₀_from_PBE_in_eV": 6.98, "least_direct_gap_by_G₀W₀_from_PBE_in_eV": 7.01, "excess_of_the_least_direct_gap_over_the_band_gap_by_G₀W₀_from_PBE_in_eV": 0.03}, "notes_on_the_results": {"notes": ["Band gap by G₀W₀: 6.98 eV, indirect, from a point near k = (0, 0.25, 0.27) to the zone-boundary point k = (0, 0.5, 0.5). The least direct gap is 7.01 eV, at the zone-boundary point k = (0, 0.5, 0.5). Other k-points, in another valley or along a flat band, lie so near an edge in energy that whether the gap is direct is too close to tell. Taken at face value, the valence band is 0.01 eV lower at a point near k = (0.08, 0.46, 0.37) than at a point near k = (0, 0.25, 0.27), and the conduction band is 0.05 eV higher at Γ than at the zone-boundary point k = (0, 0.5, 0.5). Here k is in the reciprocal axes of the conventional cell.", "In PBE, G₀W₀'s two edge states lie 4.33 eV apart. With bare exact exchange in place of PBE's exchange and correlation they would lie 15.0 eV apart, so screening takes back 8.0 eV. The quasiparticles' weights Z are 0.77 at the top and 0.79 at the bottom.", "Convergence: 12 k-points, with the screening and the empty bands cut off at 100 eV, give an unconverged 6.72 eV. Extrapolating the mesh, from 6 and 12 points, changes that by 0.00 eV. Extrapolating the basis, by runs with harder PAW files and cutoffs of up to 260 eV on a coarser mesh, and by a remainder that is fitted to higher cutoffs in small cells, changes it by +0.26 eV. An edge lies between the mesh's points, where the correction is interpolated. The numerical error is about ±0.08 eV, mostly from the basis.", "Spin–orbit coupling changes r²SCAN's gap by under 0.02 eV."], "on_the_method": {"caveats": ["An edge lies between the mesh's points, where the correction is interpolated. The numerical error is about ±0.08 eV, mostly from the basis."], "uncertainty_of_the_calculation": {"band gap": "0.08 eV"}}}, "run_times": {"this_calculation": ["G₀W₀@PBE quasiparticle energies with their ground state, 2 runs (40 atoms): 12 min (6 k-points, 1,757 bands, 100 eV screening cutoff) and 12 min (2 k-points, 1,877 bands, 105 eV screening cutoff) on 16 vCPUs.", "G₀W₀@PBE quasiparticle energies with their ground state, 3 runs (40 atoms): from 7.0 min (2 k-points, 3,527 bands, 165 eV screening cutoff) to 53 min (2 k-points, 6,804 bands, 260 eV screening cutoff) on 60 vCPUs (AMD EPYC), summing to 73 min.", "G₀W₀@PBE quasiparticle energies with their ground state (40 atoms, 2 k-points, 1,757 bands, 100 eV screening cutoff): 48 min on 4 vCPUs (Intel Xeon).", "r²SCAN single point with band energies (40 atoms, 16 k-points, bands at 5 k-points): 9 s on 16 vCPUs (AMD EPYC).", "r²SCAN single point with band energies (40 atoms, 16 k-points, bands at 3 k-points): 33 s on 4 vCPUs (Intel Xeon).", "r²SCAN+SOC single point with band energies (40 atoms, 16 k-points, with a search for the band edges over many further k-points): 1.8 min on 16 vCPUs (Intel Xeon).", "Together these used 83 vCPU-hours."]}}